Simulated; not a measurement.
{"formula": "Ag2GaAlSe4", "space_group": "I-4", "property": "point defect", "of": {"defect": "Mg on Al's site"}, "method": {"name": "HSE06 supercell at one k-point, with the atoms held where r²SCAN+rVV10 left them after a search in PBEsol, and corrected for its size", "program": "VASP 6.6.1, with our DFT code for the band gap and the permittivities, and pydefect 0.10.1 for the correction", "known_error": "Only two deep acceptors' levels were checked, which were 0.06 and 0.13 eV deeper than measured."}, "notes": ["Charges from +1 to −1 were calculated, in a supercell of 48 atoms whose images lie 10.9 Å apart. There, at one mean-value k-point, away from Γ, VASP relaxed nine defect structures with PBEsol, and then, with r²SCAN+rVV10, the best at each charge that the defect held. A relaxation stops, often at its first step in the second functional, once it is predicted to gain under 4 meV more in the first or 8 meV in the second, and that gain is counted. One that runs out of steps may have up to 50 meV left. The size correction (after Kumagai and Oba) uses a static permittivity of 9.2 to 9.4 by axis.", "Only the nearest neighbours are listed, so longer bonds may be left out.", "The remaining notes are on the crystal's structure and ground state.", "r²SCAN+rVV10 puts Cu's and Ag's filled d levels too high, so such a compound's gap is typically 0.6 to 1.1 eV too narrow, and can close."], "caution": "Some of these results are doubtful; see the notes after them.", "values": {"host_band_gap_eV": 1.88, "stable_charges": [0, -1], "transition_levels": [{"charges": "0/-1", "above_valence_band_eV": 0.24, "below_conduction_band_eV": 1.64}]}, "structure": {"cell": {"a": 5.985, "c": 10.886}, "sites": [["Ag", "2a", 0, 0, 0], ["Ag", "2c", 0, 0.5, 0.25], ["Ga", "2b", 0, 0, 0.5], ["Al", "2d", 0, 0.5, 0.75], ["Se", "8g", 0.2163, 0.2509, 0.6259]], "relaxed_in": "r²SCAN+rVV10", "starting_structure": "a calculated one from the Open Quantum Materials Database"}, "ground_state": {"method": "r²SCAN+rVV10", "program": "our DFT code", "energy_above_hull_meV_per_atom": 1, "magnetic_order": "none"}, "notes_on_the_results": {"notes": ["VASP then ran HSE06 on three of the defect's structures and on the perfect cell, with the atoms held. Those are the states that were stable in r²SCAN or might become so, and the hybrid hasn't tested any other charge. The valence-band top is the perfect cell's highest level, moved by r²SCAN's step from its k-point to the true top, and the gap of 1.9 eV is HSE06's by our DFT code.", "As the Fermi level rises through the gap, the defect's charge goes from 0 to −1. (0/−1) lies 0.24 eV above the valence-band top and 1.64 eV below the conduction-band bottom. No positive state was found to be stable in the gap (though the crossing (+1/0) lies only 0.09 eV inside the valence band).", "Counting from the valence-band top, the study from r²SCAN+rVV10's energies, in the same gap, has (0/−1) at 0.46 eV. Not all of that study's levels are settled.", "At a charge of −1, it has 4 Se at 2.51 Å, where Al had 4 Se at 2.39 Å. At a charge of 0, with one unpaired electron and 60% of the atoms' spin on five Se and three Ag, it has 4 Se at 2.53 Å, where Al had 4 Se at 2.39 Å."]}, "run_times": {"this_property": ["Our DFT code, r²SCAN single point, 2 runs (8 atoms): 8 s (4×4×4 k-mesh) and 15 s (200 k-points) on 4 vCPUs (AMD EPYC).", "Our DFT code, r²SCAN single point with band energies, 3 runs (8 atoms): from 9 s (4×4×4 k-mesh, bands at 3 k-points) to 21 s (4×4×4 k-mesh, bands at 62 k-points) on 4 vCPUs (AMD EPYC), summing to 40 s.", "Our DFT code, HSE06 single point with band energies (8 atoms, 75 k-points, bands at 2 k-points): 57 s on 16 vCPUs (AMD EPYC).", "Our DFT code, r²SCAN DFPT Γ-point phonons, permittivity and Born charges with their ground state (8 atoms, 128 k-points, further k-points of its own for the field's response): 78 s on 16 vCPUs (AMD EPYC).", "pydefect, finite-size charge corrections, 17 runs: 2 to 3 s each on 4 vCPUs, summing to 36 s.", "Its runs, timed or not, include those on the perfect crystal, and the semilocal search for the defect's structures."]}}